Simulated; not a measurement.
{"formula": "LiSrBO3", "space_group": "P2_1/c", "property": "an insulator's gap by self-consistent GW, the same whatever the starting functional", "method": {"name": "QSGW, starting from the crystal as relaxed in r²SCAN", "program": "VASP 6.6.1; our DFT code", "as_run": ["QSGW, by VASP on top of our DFT code's G₀W₀, on the structure that r²SCAN relaxed in our DFT code, without spin–orbit coupling or phonons. Starting from HSE06, the levels and orbitals are iterated in both G and the screening."], "by_quantity": ["band gap, least direct gap: QSGW"], "in_general": "Quasiparticle self-consistent GW iterates the levels and orbitals until they reproduce themselves, so it doesn't depend on the starting functional. Its screening lacks the attraction between electrons and holes and is too weak, so its gaps were 0.55 eV wider than measured ones on average over 154 crystals (Großmann and colleagues, 2025). Spin–orbit coupling and phonons, which both narrow gaps, are left out. Our DFT code calculates the first step and VASP the further cycles. Our own scripts extrapolate the first step in plane waves and k-points, add the cycles' change, corrected for their coarse mesh, and interpolate onto denser bands."}, "notes": ["QSGW, by VASP on top of our DFT code's G₀W₀, on the structure that r²SCAN relaxed in our DFT code, without spin–orbit coupling or phonons. Starting from HSE06, the levels and orbitals are iterated in both G and the screening."], "values": {"band_gap_by_QSGW_in_eV": 9.22, "least_direct_gap_by_QSGW_in_eV": 9.48}, "structure": {"cell": {"a": 6.478, "b": 6.699, "c": 7.682, "beta": 122.64}, "sites": [["Li", "4e", 0.0915, 0.0918, 0.1937], ["Sr", "4e", 0.3347, 0.6238, 0.135], ["B", "4e", 0.2359, 0.135, 0.9256], ["O", "4e", 0.0582, 0.1123, 0.7168], ["O", "4e", 0.2574, 0.5098, 0.5621], ["O", "4e", 0.3851, 0.1997, 0.4924]], "relaxed_in": "r²SCAN", "starting_structure": "a measured one from the Crystallography Open Database"}, "notes_on_the_results": {"notes": ["Band gap by QSGW: 9.22 eV, indirect, from the zone-boundary point k = (0.5, 0, 0) to Γ. The least direct gap is 9.48 eV, at a point near k = (0.02, 0, 0.06). Here k is in the reciprocal axes of the conventional cell.", "Between the two edge states HSE06 gives a gap of 6.23 eV, one step of GW from it gives 7.99 and QSGW gives 9.22."], "on_the_method": {"caveats": ["The numerical error is about ±0.17 eV, its largest part from the first step's extrapolations."], "uncertainty_of_the_calculation": {"band gap": "0.17 eV"}}}, "run_times": {"this_calculation": ["Our DFT code, G₀W₀@HSE06 quasiparticle energies with their ground state, 2 runs (24 atoms, 705 bands, 100 eV screening cutoff): 19 s (12 k-points) and 37 s (3×3×3 k-mesh) on 16 vCPUs (AMD EPYC).", "Our DFT code, G₀W₀@r²SCAN quasiparticle energies with their ground state, 3 runs (24 atoms, 2 k-points): from 8 s (705 bands, 100 eV screening cutoff) to 37 s (1,419 bands, 165 eV screening cutoff) on 4 vCPUs (AMD EPYC), summing to 66 s.", "Our DFT code, G₀W₀@r²SCAN quasiparticle energies with their ground state (24 atoms, 2 k-points, 2,741 bands, 260 eV screening cutoff): 61 s on 16 vCPUs (AMD EPYC).", "Our DFT code, r²SCAN single point with band energies (24 atoms, 36 k-points, bands at 12 k-points): 8 s on 4 vCPUs (AMD EPYC)."]}}